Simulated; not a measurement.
{"material": "amorphous Hf₄₈Y₂₀Al₁₇La₁₅ oxynitride with 50% N", "nominal_atomic_percent": {"Al": 7.11, "Hf": 20.07, "La": 6.27, "N": 29.1, "O": 29.1, "Y": 8.36}, "how_its_cells_were_made": "The learned potential PET-MAD-S 1.6 cooled 6 melts of about 99 atoms (starting temperature 4500 K) at 98 to 300 K/ps, with its pressure corrected to DFT's, to 45% of their starting temperature, and then to 300 K in a few ps. VASP, in r²SCAN+rVV10 without spin, then relaxed each glass's atoms and volume at 0 K. Springs kept the hot anions from pairing. So fast a quench leaves more disorder than a real glass has, and the composition may really crystallise or unmix.", "cell": "Number 1 of 6. One cell's values scatter about the glass's.", "atoms_in_the_cell": {"Al": 7, "Hf": 20, "La": 6, "N": 29, "O": 28, "Y": 8}, "structure": {"method": "A learned potential's quench, last relaxed in r²SCAN+rVV10 by our DFT code.", "cubic_cell_side_angstrom": 10.977, "positions_angstrom": {"Al": [[9.79, 8.64, 4.42], [0.47, 9.95, 2.58], [4.5, 2.32, 5.35], [5.55, 8.88, 8.47], [10.89, 3.96, 7.69], [4.97, 2.54, 2.54], [8.43, 3.36, 9.68]], "Hf": [[8.33, 6.32, 9.08], [3.87, 5.87, 2.24], [4.6, 10.07, 1.99], [5.54, 7.36, 10.97], [2.97, 6.03, 9.71], [5.54, 3.98, 10.67], [2.61, 0.34, 3.78], [5.19, 10.46, 6.02], [9.2, 8.25, 1.27], [10.35, 9.16, 9.59], [0.73, 6.98, 7.43], [9.93, 3.17, 4.42], [5.52, 3.37, 7.7], [2.04, 2.75, 2.14], [9.09, 6.02, 5.69], [4.67, 0.59, 8.99], [1.95, 8.19, 0.75], [2.48, 0.33, 0.39], [6.19, 4.55, 4.52], [2.44, 9.23, 8.8]], "La": [[6.43, 7.84, 3.43], [10.93, 5.41, 10.75], [4.9, 6.46, 6.81], [10.13, 1.29, 0.73], [0.27, 0.19, 6.53], [2.3, 4.48, 5.14]], "N": [[4.18, 9.98, 4.31], [1.39, 7.46, 9.43], [10.69, 4.46, 5.93], [9.51, 7.04, 7.47], [4.57, 4.08, 5.99], [8.22, 7.68, 4.85], [4.53, 10.7, 10.95], [1.42, 4.84, 8.55], [4.6, 2.58, 9.42], [2.46, 9.82, 1.92], [2.67, 1.92, 5.05], [9.53, 9.7, 2.88], [9.52, 7.34, 10.29], [4.6, 5.63, 0.24], [6.51, 10.46, 8.79], [4.48, 7.97, 1.65], [1.18, 9.88, 10.46], [5.91, 2.51, 4.12], [9.24, 9.99, 0.05], [3.65, 3.92, 2.79], [0.95, 0.9, 2.27], [0.32, 8.12, 1.81], [1.27, 8.99, 7.17], [7.35, 4.79, 10.31], [4.14, 7.88, 9.39], [2.12, 5.98, 0.76], [5.15, 1.43, 6.92], [10.96, 7.23, 4.88], [3.66, 1.26, 2.15]], "O": [[9.01, 2.2, 2.74], [8.2, 1.58, 10.02], [4.91, 6.34, 4.44], [7.14, 10.74, 5.76], [6.33, 5.41, 2.64], [7.07, 5.36, 6.28], [6.57, 10.53, 2.31], [6.77, 7.6, 8.97], [7.18, 8.01, 1.07], [9.4, 1.64, 5.53], [0.31, 2.25, 7.96], [2.6, 0.51, 9.07], [9.6, 9.95, 5.55], [7.46, 3.04, 8.06], [2.51, 6.58, 6.43], [6.14, 2.88, 1.23], [9.54, 10.35, 8.14], [2.39, 6.47, 3.55], [1.08, 10.04, 4.33], [9.41, 6.04, 1.78], [4.09, 9.92, 7.69], [0.6, 3.82, 3.22], [9.59, 3.47, 0.21], [4.62, 5.03, 8.65], [5.9, 8.59, 6.67], [1.71, 2.43, 0.14], [8.44, 4.49, 4.17], [9.55, 4.49, 8.76]], "Y": [[7.91, 0.97, 7.68], [8.19, 0.38, 3.89], [8.17, 8.92, 6.83], [7.15, 10.81, 10.96], [2.17, 8.19, 4.89], [0.31, 6.18, 2.95], [2.2, 2.71, 9.0], [8.08, 4.24, 1.78]]}}, "density": {"method": "The volume that VASP's r²SCAN+rVV10 gave after the learned potential's quench.", "known_error": "It was 4% from the measured density (root mean square) in 45 oxide glasses and dense films.", "g_per_cm3": 7.73}, "thermal_conductivity": {"method": "Calculated by the harmonic theory of Allen and Feldman, in r²SCAN+rVV10 without spin, by our plane-wave PAW DFT code. That relaxed the cell's atoms again at its volume, to 0.003 eV/Å, and found its force constants by perturbation theory, at 500 eV and Γ. They were interpolated to 4×4×4 wavevectors, with the long-ranged forces of the Born charges. A mode's diffusivity sums its couplings to the others by the heat flux, and we gave that sum's delta function a Gaussian's standard deviation of 1.1 meV, which is four spacings of the lower half of the modes. The modes have Bose–Einstein statistics, and the structure is frozen at every temperature. Anharmonicity, the long free paths of sound waves, any electrons' heat and a film's interfaces are left out.", "known_error": "It usually reads low, and it failed its check on films. For about 55 bulk oxide glasses at room temperature, it gave a median 0.8 of the measured value, and 0.65 to 1.1 for eight in ten. About a quarter of those were measured as diffusivities, which we multiplied by our own heat capacities. For 19 oxide and nitride films the median was 0.8 too, but that range was 0.5 to 1.6, and it predicted the changes between one laboratory's films no better than assuming none. In–Zn and In–Ga–Zn oxides read 0.45 to 0.75, and no oxide of Hf or Zr could be checked. Other temperatures are nearly unchecked, and the cold values can be much lower still, as Si₃N₄'s was at 100 K.", "at_300_k_w_per_m_k": 0.771, "along_x_y_and_z_at_300_k_w_per_m_k": [0.788, 0.794, 0.732], "by_temperature_w_per_m_k": {"100 K": 0.392, "150 K": 0.53, "200 K": 0.637, "250 K": 0.715, "300 K": 0.771, "400 K": 0.842, "500 K": 0.882, "600 K": 0.906}}, "dielectric_response": {"method": "Perturbation theory in r²SCAN+rVV10 by our DFT code, on a shifted 2×2×2 mesh, with the ions' part from the harmonic modes at Γ. One soft mode can dominate that part in a cell.", "known_error": "These weren't themselves checked against measurements. In 356 oxide cells both constants were a median 2% above those of a method in VASP, whose static constant erred by about 25% against measured oxides. That one was 1.6 to 1.8 times too high for five of nine films with much La or Zr, and only 0.4 to 0.6 of the four highest measured constants, those of Nb₂O₅, SrTa₂O₆, LaLuO₃ and a bismuth borate.", "electronic_dielectric_constant": 5.66, "static_dielectric_constant": 24.5, "mean_born_charges_e": {"Al": 2.71, "Hf": 4.5, "La": 4.32, "N": -3.18, "O": -2.65, "Y": 3.94}}, "notes_on_the_results": {"remarks": ["1 of the 6 melts showed Bragg peaks at first, and ended amorphous only when cooled again, faster."]}, "run_times": ["r²SCAN+rVV10 relaxation, perturbation theory with a field and Allen–Feldman sums in our DFT code (98 atoms): 898 s on 16 vCPUs (AMD EPYC)."]}